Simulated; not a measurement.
{"reaction": "[ZrF4]2 → 2 ZrF4", "what": "Splitting the dimer of zirconium tetrafluoride, in the gas", "about": "Each species is calculated as one uncharged molecule in vacuum, in its lowest form found, whatever its form in a real solid, liquid or vapour. Molecules are chosen to fill series, and some have never been made.", "series": ["Splitting the dimer of MF4, in the gas", "Splitting the dimer of ZrZ4, in the gas"], "method": {"program": "The DFT code, in Gaussian basis sets, with all electrons and scalar relativity (X2C).", "structures": "Shapes, conformers and spins were searched with the learned potential OrbMol-v2. The lowest few of each spin were then relaxed in PBE0-D3(BJ), which also gave the harmonic vibrations. That used x2c-TZVPPall on C and H, and the energies' basis on other atoms.", "energies": "Single points on those structures, each with a search for lower electronic states, in x2c-TZVPPall (quadruple zeta from K on) with added diffuse functions, and with no counterpoise correction. Open shells are unrestricted, and so is a singlet where that lowers it. Each species has the spin that is lowest in ωB97M-V, which is the main method. ωB97M(2) is a double hybrid.", "CCSD(T)": "On restricted Hartree–Fock orbitals, in x2c-TZVPPall, plus MP2's change on going to x2c-QZVPPall with added diffuse functions. Hf to Hg instead have cc-pwCVTZ-PP and cc-pwCVQZ-PP, with core potentials. The valence is correlated, with any shells just under it, and the rest is frozen. It isn't extrapolated to a complete basis.", "thermal_terms": "An ideal gas at 1 bar, of rigid rotors with PBE0-D3(BJ)'s unscaled harmonic vibrations. The entropy of modes under about 100 cm⁻¹ is damped by Grimme's formula. Only one conformer counts, so entropies and free energies of floppy molecules are rough. All the methods share these terms, and the spin–orbit shift.", "charges_and_bond_orders": "Intrinsic charges and spin populations come from the DFT code's own form of intrinsic atomic orbitals, and bond orders are Wiberg–Mayer indices in similar orbitals.", "spin_orbit_coupling": "Its shift is that of self-consistent two-component PBE0, in a triple-zeta basis with spin–orbit core potentials on heavy atoms. A light degenerate radical has its first-order lowering instead, and a free F, Cl or Br atom has its hydride's shift plus that lowering (an atom's from the DFT code's built-in PBE atom)."}, "check_against_measurements": "This reaction counts as unchecked, as the check had too few cases like it. On 20 measured enthalpies of splitting dimers (halides of Li, Na, K, Al, Ga, In, Sn and Fe, and Al2Me6), ωB97M-V is off by a mean of 5 kJ/mol (3.1%), and passes the marks that were set beforehand.", "check_of_the_search": "Of 139 random reactions that were searched again, with 2.5 times the effort and other random starts, 0 of 263 species and 2 of 32 saddles came out over 4 kJ/mol lower. The largest fall in a barrier was 41 kJ/mol (13%). The reaction enthalpies moved by a mean of 0.1 kJ/mol (0.04%). That leaves out 1 whose repeat hadn't ended.", "products_less_reactants": {"enthalpy_at_298_K_kJ_per_mol": {"ωB97M-V": 97.2, "PBE0-D3(BJ)": 83.0, "r²SCAN-D4": 94.9, "ωB97M(2)": 97.4, "CCSD(T)": 104.5}, "agreement": "The 5 values agree on its sign. They span 21 kJ/mol, or 22% of ωB97M-V's.", "its_parts_kJ_per_mol": {"ωB97M-V electronic energy": 102.0, "spin–orbit shift": -0.1, "PBE0-D3(BJ) zero-point energy": -3.6, "heating to 298 K": -1.2}, "PBE0-D3(BJ)_entropy_at_298_K_J_per_mol_K": 147, "ωB97M-V_Gibbs_energy_at_1_bar_kJ_per_mol": {"298 K": 53, "500 K": 20, "700 K": -13}, "D3(BJ)_dispersion's_part_of_PBE0's_value_kJ_per_mol": 9.0}, "ceilings_on_the_rate": {"method": "A rough ceiling, as no path was searched: the equilibrium constant, times the rate at which the two products would rejoin if every collision of hard spheres 5 Å across did so, and at most kT/h. A barrier to rejoining, a change of spin or the need to line up makes the real rate lower, perhaps by powers of ten. It's the forward rate alone, in the high-pressure limit, so a small molecule at a reactor's pressure can be far slower, and a surface far faster. The rates aren't checked against measurements, and an error of 10 kJ/mol changes one 8-fold at 300 °C. The methods share their entropies, whose error can be tenfold too, and isn't in the spread.", "200 °C": {"log10_of_the_rate_per_s": {"ωB97M-V": 6.6, "PBE0-D3(BJ)": 8.2, "r²SCAN-D4": 6.9, "ωB97M(2)": 6.6, "CCSD(T)": 5.8}, "spread_across_methods_in_powers_of_ten": 2.4, "in_ωB97M-V": {"set_by": "the products' parting", "ΔH_kJ_per_mol": 94, "log10_of_the_prefactor_of_exp(−ΔH/RT)_per_s": 17.0}}, "300 °C": {"log10_of_the_rate_per_s": {"ωB97M-V": 8.5, "PBE0-D3(BJ)": 9.8, "r²SCAN-D4": 8.8, "ωB97M(2)": 8.5, "CCSD(T)": 7.9}, "spread_across_methods_in_powers_of_ten": 2.0, "in_ωB97M-V": {"set_by": "the products' parting", "ΔH_kJ_per_mol": 93, "log10_of_the_prefactor_of_exp(−ΔH/RT)_per_s": 17.0}}, "400 °C": {"log10_of_the_rate_per_s": {"ωB97M-V": 9.9, "PBE0-D3(BJ)": 11.0, "r²SCAN-D4": 10.1, "ωB97M(2)": 9.9, "CCSD(T)": 9.3}, "spread_across_methods_in_powers_of_ten": 1.7, "in_ωB97M-V": {"set_by": "the products' parting", "ΔH_kJ_per_mol": 91, "log10_of_the_prefactor_of_exp(−ΔH/RT)_per_s": 16.9}}}, "species": [{"species": "[ZrF4]2", "name": "zirconium tetrafluoride dimer", "formula": "F8Zr2", "spin": "singlet", "starts_relaxed": {"by the learned potential": 56, "by DFT, until clearly higher": 3}, "in_PBE0-D3(BJ)": {"bonds_to_the_centre": [{"ligand": "F", "count": 6, "distances_Å": {"Zr–F": 1.883}, "bond_order": 0.87, "relaxed_force_constant_N_per_m": 417, "ligand's_intrinsic_charge_e": -0.48}, {"ligand": "F", "count": 2, "binds": "bridging", "distances_Å": {"Zr–F": [2.061, 2.205]}, "sum_of_those_bonds'_orders": 0.76, "ligand's_intrinsic_charge_e": -0.54}], "angles_degrees": {"F–Zr–F": [68, 89, 90, 91, 102, 103, 114, 119, 121, 159]}, "distance_between_the_centres_Å": 3.535, "bond_order_between_the_centres": 0.0, "centre's_charge_e": {"intrinsic": 1.96, "Bader": 2.82}, "dipole_moment_D": 0.01, "highest_filled_level_eV": -12.19, "orbital_gap_eV": 10.36, "zero_point_energy_kJ_per_mol": 46.1, "entropy_at_298_K_J_per_mol_K": 497, "strongest_harmonic_infrared_bands_[cm⁻¹,km/mol]": [[192, 54], [332, 94], [500, 425], [680, 524], [694, 422]], "atoms_Å": "Zr 0.000 0.000 0.000; F 2.107 0.016 -3.901; F -0.580 -0.787 -4.788; F 0.721 -1.685 0.430; F -0.336 2.014 -3.970; Zr 0.287 0.297 -3.511; F 0.848 1.087 -1.532; F 0.806 1.131 1.275; F -0.584 -0.773 -1.979; F -1.827 0.178 0.418"}}, {"species": "ZrF4", "name": "zirconium tetrafluoride", "formula": "F4Zr", "spin": "singlet", "starts_relaxed": {"by the learned potential": 16, "by DFT, until clearly higher": 3}, "in_PBE0-D3(BJ)": {"bonds_to_the_centre": [{"ligand": "F", "count": 4, "distances_Å": {"Zr–F": 1.891}, "bond_order": 0.84, "relaxed_force_constant_N_per_m": 410, "ligand's_intrinsic_charge_e": -0.49}], "angles_degrees": {"F–Zr–F": [109, 110]}, "centre's_charge_e": {"intrinsic": 1.98, "Bader": 2.78}, "dipole_moment_D": 0.0, "highest_filled_level_eV": -12.21, "orbital_gap_eV": 11.0, "zero_point_energy_kJ_per_mol": 21.3, "entropy_at_298_K_J_per_mol_K": 322, "strongest_harmonic_infrared_bands_[cm⁻¹,km/mol]": [[173, 78], [680, 639]], "atoms_Å": "Zr 0.000 0.000 0.000; F -0.240 1.356 -1.296; F 0.973 0.693 1.466; F 0.957 -1.440 -0.766; F -1.689 -0.608 0.596"}}], "notes_on_the_results": {"remarks": ["The dimer is bridged by 2 F."]}, "run_times": ["search over shapes, conformers and spins, with the learned potential OrbMol-v2, 2 runs (5 to 10 atoms): 16 to 95 s each on 4 vCPUs (AMD EPYC).", "PBE0-D3(BJ) relaxations and vibrations, in the DFT code (10 atoms): 846 s on 8 vCPUs (AMD EPYC).", "single points in four functionals, with PBE0's charges and bond orders, in the DFT code (10 atoms): 153 s on 8 vCPUs (AMD EPYC).", "PBE0-D3(BJ) relaxations and vibrations, in the DFT code (5 atoms): 250 s on 4 vCPUs (AMD EPYC).", "single points in four functionals, with PBE0's charges and bond orders, in the DFT code (5 atoms): 74 s on 4 vCPUs (AMD EPYC).", "PBE0 single points without and with spin–orbit coupling, in the DFT code, 2 runs (5 to 10 atoms): 10 to 21 s each on 4 vCPUs (AMD EPYC).", "CCSD(T) in a triple-zeta basis, and MP2 in a quadruple-zeta one, in the DFT code (10 atoms): 632 s on 16 vCPUs (AMD EPYC).", "CCSD(T) in a triple-zeta basis, and MP2 in a quadruple-zeta one, in the DFT code (5 atoms): 29 s on 8 vCPUs (AMD EPYC)."]}